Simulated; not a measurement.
{"series": "Core levels of the products of the adsorption of fluorinating gases on Si(100)-(2×1), with one NH₂ and one H on each dimer, and every NH₂ on the same side of the row", "what_changes": "the gas", "about": "These values are gathered from the members' own records, and the series may have further members that aren't given here. A pair of members is compared in the methods that have both. The methods disagree on it if two put it in opposite orders, each by more than any stated margin, and it's otherwise too close to tell if one is within that margin. Signs are counted likewise. A percentage is null where the mean size is within the margin. Agreement between methods doesn't show that they're right.", "quantities": [{"quantity": "F 1s binding energy from the clean face's vacuum level, in eV", "methods_and_checks": ["Plane-wave PAW DFT in VASP 6.6.1, as the difference of total energies with and without a core hole, corrected on a surface for the hole's periodic images. Each functional takes the same structure, which r²SCAN+rVV10 in our DFT code relaxed, mostly from a learned potential's proposal. Each element's binding energies are tied to one measured line, so the functionals' agreement on their size shows little, and it's their changes between members that test them. The runs have a frozen core, and on our test molecules r²SCAN's 2p shifts of Al, Si, P and S were on average 6 to 7% larger than all-electron PySCF's, by up to 0.6 eV, and some metals' were off by as large a share or more. A small shift whose initial- and final-state parts nearly cancel can be off by a larger one. A member with unlike atoms of an element gives the sort that its note names. Unless the quantity names an element, that atom can be of another element from one member to the next, as the one that binds comes first. Outside metals each face has its own zero, its vacuum level, so a change of binding energy between faces includes that of their potentials, and spectra wouldn't show it as it stands. Members can differ in their site and coverage, and their own records have the known errors."], "members": [{"member": "F2", "note": "1s of F, bonded to Si of the surface", "r²SCAN": 689.92, "HSE06": 689.84, "PBEsol": 689.84}, {"member": "NF3", "note": "1s of F, bonded to Si of the surface", "r²SCAN": 690.3, "HSE06": 690.19, "PBEsol": 690.24}, {"member": "SF6", "note": "1s of F, bonded to Si of the surface; its sort is unchecked against measurements", "r²SCAN": 689.89, "HSE06": 689.83, "PBEsol": 689.81}, {"member": "ClF3", "note": "1s of F, bonded to Si of the surface", "r²SCAN": 689.35, "HSE06": 689.25, "PBEsol": 689.26}, {"member": "XeF2", "note": "1s of F, bonded to Si of the surface; its sort is unchecked against measurements", "r²SCAN": 689.89, "HSE06": 689.81, "PBEsol": 689.81}], "agreement": {"margin": 0.1, "all methods": {"on_each_member's_sign": {"agree": 5, "disagree": 0}, "on_each_pair's_order": {"agree": 7, "disagree": 0, "too_close_to_tell": 3}}, "HSE06 against r²SCAN": {"on_each_member's_sign": {"agree": 5, "disagree": 0}, "on_each_pair's_order": {"agree": 7, "disagree": 0, "too_close_to_tell": 3}, "mean_difference": -0.086, "mean_absolute_difference_as_percent_of_the_mean_size": 0.0, "mean_absolute_difference_in_changes_between_members_as_percent_of_their_mean_size": 6.2}, "PBEsol against r²SCAN": {"on_each_member's_sign": {"agree": 5, "disagree": 0}, "on_each_pair's_order": {"agree": 7, "disagree": 0, "too_close_to_tell": 3}, "mean_difference": -0.078, "mean_absolute_difference_as_percent_of_the_mean_size": 0.0, "mean_absolute_difference_in_changes_between_members_as_percent_of_their_mean_size": 3.1}}}, {"quantity": "shift of the named atom's line from the free molecule's, in eV", "methods_and_checks": ["Plane-wave PAW DFT in VASP 6.6.1, as the difference of total energies with and without a core hole, corrected on a surface for the hole's periodic images. Each functional takes the same structure, which r²SCAN+rVV10 in our DFT code relaxed, mostly from a learned potential's proposal. Each element's binding energies are tied to one measured line, so the functionals' agreement on their size shows little, and it's their changes between members that test them. The runs have a frozen core, and on our test molecules r²SCAN's 2p shifts of Al, Si, P and S were on average 6 to 7% larger than all-electron PySCF's, by up to 0.6 eV, and some metals' were off by as large a share or more. A small shift whose initial- and final-state parts nearly cancel can be off by a larger one. A member with unlike atoms of an element gives the sort that its note names. Unless the quantity names an element, that atom can be of another element from one member to the next, as the one that binds comes first. Outside metals each face has its own zero, its vacuum level, so a change of binding energy between faces includes that of their potentials, and spectra wouldn't show it as it stands. Members can differ in their site and coverage, and their own records have the known errors."], "members": [{"member": "F2", "note": "1s of F, bonded to Si of the surface; counted from free F2's F bonded to F", "r²SCAN": -6.83, "HSE06": -6.89, "PBEsol": -7.0}, {"member": "NF3", "note": "1s of F, bonded to Si of the surface; counted from free NF3's F bonded to N", "r²SCAN": -4.5, "HSE06": -4.66, "PBEsol": -4.53}, {"member": "SF6", "note": "1s of F, bonded to Si of the surface; counted from free SF6's F bonded to S; its sort is unchecked against measurements", "r²SCAN": -4.99, "HSE06": -5.06, "PBEsol": -4.98}, {"member": "ClF3", "note": "2p3/2 of Cl, bonded to Si of the surface; counted from free ClF3's Cl bonded to 3 F", "r²SCAN": -8.66, "HSE06": -9.01, "PBEsol": -8.5}, {"member": "XeF2", "note": "1s of F, bonded to Si of the surface; counted from free XeF2's F bonded to Xe; its sort is unchecked against measurements", "r²SCAN": -1.46, "HSE06": -1.41, "PBEsol": -1.65}], "agreement": {"margin": 0.1, "all methods": {"on_each_member's_sign": {"agree": 5, "disagree": 0}, "on_each_pair's_order": {"agree": 10, "disagree": 0}}, "HSE06 against r²SCAN": {"on_each_member's_sign": {"agree": 5, "disagree": 0}, "on_each_pair's_order": {"agree": 10, "disagree": 0}, "mean_difference": -0.118, "mean_absolute_difference_as_percent_of_the_mean_size": 2.6, "mean_absolute_difference_in_changes_between_members_as_percent_of_their_mean_size": 5.4}, "PBEsol against r²SCAN": {"on_each_member's_sign": {"agree": 5, "disagree": 0}, "on_each_pair's_order": {"agree": 10, "disagree": 0}, "mean_difference": -0.044, "mean_absolute_difference_as_percent_of_the_mean_size": 2.1, "mean_absolute_difference_in_changes_between_members_as_percent_of_their_mean_size": 5.3}}}, {"quantity": "shift from the substrate's own line, of a surface atom that the species has changed, in eV", "methods_and_checks": ["Plane-wave PAW DFT in VASP 6.6.1, as the difference of total energies with and without a core hole, corrected on a surface for the hole's periodic images. Each functional takes the same structure, which r²SCAN+rVV10 in our DFT code relaxed, mostly from a learned potential's proposal. Each element's binding energies are tied to one measured line, so the functionals' agreement on their size shows little, and it's their changes between members that test them. The runs have a frozen core, and on our test molecules r²SCAN's 2p shifts of Al, Si, P and S were on average 6 to 7% larger than all-electron PySCF's, by up to 0.6 eV, and some metals' were off by as large a share or more. A small shift whose initial- and final-state parts nearly cancel can be off by a larger one. A member with unlike atoms of an element gives the sort that its note names. Unless the quantity names an element, that atom can be of another element from one member to the next, as the one that binds comes first. Outside metals each face has its own zero, its vacuum level, so a change of binding energy between faces includes that of their potentials, and spectra wouldn't show it as it stands. Members can differ in their site and coverage, and their own records have the known errors."], "members": [{"member": "F2", "note": "2p3/2 of surface Si bonded to H and 2 Si, and to F of the species", "r²SCAN": 1.45, "HSE06": 1.44, "PBEsol": 1.27}, {"member": "NF3", "note": "2p3/2 of surface Si bonded to N and Si, and to F and N of the species", "r²SCAN": 2.54, "HSE06": 2.48, "PBEsol": 2.28}, {"member": "SF6", "note": "2p3/2 of surface Si bonded to H and 2 Si, and to F of the species; its sort is unchecked against measurements", "r²SCAN": 1.44, "HSE06": 1.44, "PBEsol": 1.25}, {"member": "ClF3", "note": "2p3/2 of surface Si bonded to N and Si, and to F and Cl of the species", "r²SCAN": 3.11, "HSE06": 3.08, "PBEsol": 2.82}, {"member": "XeF2", "note": "2p3/2 of surface Si bonded to H and 2 Si, and to F of the species; its sort is unchecked against measurements", "r²SCAN": 1.44, "HSE06": 1.43, "PBEsol": 1.26}], "agreement": {"margin": 0.1, "all methods": {"on_each_member's_sign": {"agree": 5, "disagree": 0}, "on_each_pair's_order": {"agree": 7, "disagree": 0, "too_close_to_tell": 3}}, "HSE06 against r²SCAN": {"on_each_member's_sign": {"agree": 5, "disagree": 0}, "on_each_pair's_order": {"agree": 7, "disagree": 0, "too_close_to_tell": 3}, "mean_difference": -0.022, "mean_absolute_difference_as_percent_of_the_mean_size": 1.1, "mean_absolute_difference_in_changes_between_members_as_percent_of_their_mean_size": 3.2}, "PBEsol against r²SCAN": {"on_each_member's_sign": {"agree": 5, "disagree": 0}, "on_each_pair's_order": {"agree": 7, "disagree": 0, "too_close_to_tell": 3}, "mean_difference": -0.22, "mean_absolute_difference_as_percent_of_the_mean_size": 11.0, "mean_absolute_difference_in_changes_between_members_as_percent_of_their_mean_size": 6.8}}}]}